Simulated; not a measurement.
{"step": "MoO2(acac)2* → MoO(acac)2* + O*", "covered_by": "CO*, 16 in the cell, or 9.1 a nm²", "abbreviations": {"acac": "acetylacetonate, C5H7O2"}, "face": "Mo(110)", "about": "Part of a network of reactions for the thermal atomic layer deposition of Mo on itself. The slab was cut from the crystal at rev-vdW-DF2's lattice (a = 3.149 Å), and is 6.7 Å thick, with its lowest 50% of atoms held. In rev-vdW-DF2's tests of this slab with Cl, CO and an adatom, a finer k-mesh than the energies' moved an energy of adsorption by up to 0.03 eV (1.5%), a wider cell (where the site was the same) by 0.02 eV (0.8%), and more held layers by 0.02 eV (0.9%), where the percentages are of those energies' mean size. ", "method": "Plane-wave PAW DFT in our DFT code. rev-vdW-DF2 made the structures and vibrations, from starts that learned potentials proposed, and r²SCAN+rVV10, optB88-vdW and RPBE are single points on those structures. optB88-vdW is close kin to rev-vdW-DF2, so their agreement shows little. RPBE has no dispersion, so it binds large fragments too weakly, to the slab and to each other. A star marks what is adsorbed. Energies are electronic, with no zero-point energy unless they say so. PET-MAD ran with D3 dispersion. The slab is Mo100, with its lowest 50 atoms held, in a cell of 1.75 nm² by 27.5 Å, with a dipole correction. Its k-mesh is 2×2 shifted for structures and 3×3 for energies, which are extrapolated from a Gaussian smearing of 0.2 eV. Each energy had a search for lower electronic states. rev-vdW-DF2's also tested for a magnet, and the other methods have spin only where it found one. In a bond or a structure the slab's atoms are marked (s) and the layer's (l), and z is from the slab's highest atom under the layer alone. Atoms count as bonded within 1.22 times the sum of their covalent radii plus 0.1 Å, and hollows of different stacking aren't told apart. Wavenumbers are with the slab held still, so by the reduced mass the stretch of a bond to one of its atoms is too low, by up to about half where that atom is much the lighter. The layer is held still too, so the stretch of a heavy atom's bond to one of its light atoms can be several times too low. The layer's copies are spectators, and whatever the equation names is added to them. Every structure has that same count, which stay whole on the slab but are arranged anew, and its energy is taken against the layer alone, as its own search arranged it, which needn't be the lowest way. What is added can squeeze the spectators into the rest of a small cell, which can cost more than on a wide face at this coverage. Only a metal atom that is added, bare or in a complex, may bond to spectators, and not if one of its ligands is their like. Any other bond to one counts as another species, and so as another step. Whether such a layer would form, or last at a process's temperature, isn't tested here. Each reactant and product is at its lowest found, in a cell of its own with the whole layer. But MoO2(acac)2* was sought by landing the free molecule, so a lower form may lie behind a barrier. A path may pass through such a form, and the values still count from the given one.", "the_layer_alone_in_rev-vdW-DF2": {"copies_by_their_bonds": {"C to 1 Mo": 5, "C to 3 Mo": 4, "C to 2 Mo": 3, "C to 2 Mo; O to 1 Mo": 2, "C to 3 Mo; O to 1 Mo": 1, "C to 4 Mo; O to 2 Mo": 1}}, "search": "The learned potential PET-MAD began 18 scans and 40 guesses with the bonds half made, tried tops in 64 further arrangements of the spectators, and refined the lowest. DFT tried 3 of its lowest paths, and a lower one may exist. Moves between sites, of the spectators too, are taken to be faster than the step.", "known_errors": ["Against 15 barriers of small molecules on Ru, Rh, Ir and NiAl, derived from measurements (three are those of functionals that match molecular beams, one of them RPBE), the mean absolute error was 0.41 eV (46% of the mean size) in rev-vdW-DF2, 0.50 (55%) in r²SCAN+rVV10, 0.35 (39%) in optB88-vdW and 0.16 (18%) in RPBE. On average rev-vdW-DF2 put the 7 from the gas 0.56 eV (77%) too low, the 5 splittings on the surface 0.29 eV (31%) too low and the 3 recombinations 0.28 eV (22%) too high. In rev-vdW-DF2, 29 differences between them of over 0.2 eV (0.87 on average) were 58% off, and 86% had the right sign. So rev-vdW-DF2 missed our pass mark (0.2 eV and 25%, with differences under 50% off and 85% right in sign). RPBE met it. Trends between faces are barely tested. No measured case had a halogen, a precursor or a large ligand, or was on Mo or a silicide.", "In all 26 whole reactions that were checked against tabulated enthalpies (of metal halides, carbonyls and RuO₄), all four methods put the way from the gaseous precursor to the film too far uphill, by a mean 1.6 to 1.9 eV a molecule (47% to 57% of the mean size). Their spread doesn't show this error, and how it's shared among the steps is unknown.", "That check is of clean faces. Among spectators only two values were checked, water's binding among O on Ru and CO's barrier to burning among O on Rh (with 0.44 of a layer, against the measured 0.5), and the mean absolute error was 0.18 eV (20% of the mean size) in rev-vdW-DF2, 0.33 (37%) in r²SCAN+rVV10, 0.18 (21%) in optB88-vdW and 0.27 (30%) in RPBE. These are too few for a pass.", "A lower arrangement may exist. A fragment that is no step's reactant has seldom had such a start.", "Of 161 random states and tops on covered faces, a search twice as long from another seed found one lower by over 0.1 eV for 29 (18%), by 1.12 eV at most, and only a higher one for 25. It found one for 1 of the 2 that had none.", "In 14 random cases with no spin in the narrower cells, VASP's r²SCAN+rVV10 gave the saddles' heights over their two ends within 0.008 eV of this program's on average (1.0% of their mean size), and 0.04 eV at worst."], "outcome": "The top is a saddle that was converged on DFT's forces, with a negative curvature along its mode. DFT relaxations from its two sides gave the structures before and after it. Those could stop at 0.05 eV/Å, so either may be a shelf and no true minimum.", "top_above_the_reactants_eV": {"covered": {"rev-vdW-DF2": 0.65, "r²SCAN+rVV10": 0.71}}, "top_above_the_free_molecule_eV": {"covered": {"rev-vdW-DF2": -3.12, "r²SCAN+rVV10": -3.68, "optB88-vdW": -3.3, "RPBE": 1.69, "range": "5.37 eV, 182% of their mean size (0.56 eV without RPBE)", "signs": "differ, but only by RPBE's"}, "clean": {"rev-vdW-DF2": -5.81, "r²SCAN+rVV10": -6.43, "optB88-vdW": -5.75, "RPBE": -2.28}}, "rise_of_the_top_from_the_clean_face_eV": {"rev-vdW-DF2": 2.69, "r²SCAN+rVV10": 2.75, "optB88-vdW": 2.46, "RPBE": 3.97, "range": "1.51 eV, 51% of their mean size (0.29 eV without RPBE)", "signs": "agree"}, "entrance": "PET-MAD pressed the molecule through the layer onto the slab and lifted it off in several ways, and DFT relaxed only the highest point of the lowest one or two, with the height of its centre held and springs that keep its bonds from stretching far, which can raise it. A point whose layer then moved by over 0.8 Å is passed over, so the easiest way in may be lower. It lay 5.1 Å from the slab, and at -0.52 eV against the free molecule in rev-vdW-DF2. So no clear barrier over the gas was seen, but the potential may hide one further in. The layer moved by up to 0.4 Å in that relaxation, so a point further in may lie higher.", "rates": {"about": "By transition-state theory, at kT/h over the highest in free energy of the top and the two sides, with no tunnelling, diffusion or count of equivalent paths. Where two fragments meet, a constant is per site, and is to be multiplied by both coverages. The adsorbate's atoms vibrate harmonically on a rigid slab, with imaginary modes and those under 50 cm⁻¹ raised to that, which understates the entropy of what is loosely bound. They leave out the layer's own vibrations and the entropy of its arrangements. The products apart have no energy here, so no rise to them is counted.", "°C": [200, 300, 400], "forward": {"rev-vdW-DF2_zero_point_change_to_the_top_eV": -0.04, "rev-vdW-DF2_prefactor_over_the_top_at_300_°C_per_s": "5.2e+11", "log10_rate_constant_per_s": {"rev-vdW-DF2": [5.2, 6.3, 7.1], "r²SCAN+rVV10": [4.5, 5.8, 6.7], "optB88-vdW": [5.2, 6.4, 7.2], "RPBE": [-1.2, 1.1, 2.7], "range": [6.4, 5.3, 4.5], "range_without_RPBE": [0.7, 0.6, 0.5]}}, "from_the_gas": {"about": "Of an ideal gas that is trapped at every collision, and then either leaves or takes this step, on 15 sites a nm². It assumes a free way to where the path begins, which may be a ready hole in the layer, so the real chance may be orders of magnitude lower.", "collisions_per_site_and_s_at_10_Pa": [4500.0, 4100.0, 3700.0], "log10_chance_per_collision_if_the_way_in_is_free": {"rev-vdW-DF2": [0.0, 0.0, 0.0], "r²SCAN+rVV10": [0.0, 0.0, 0.0], "optB88-vdW": [0.0, 0.0, 0.0], "RPBE": [-29.0, -25.8, -23.5], "range": [29.0, 25.8, 23.5], "range_without_RPBE": [0.0, 0.0, 0.0]}}}, "in_rev-vdW-DF2": {"apart": {"MoO2(acac)2*": "Mo to 2 Mo; O to 1 Mo; O to 3 Mo (×2)"}, "along_the_path": {"before": {"eV_against_the_top_on_the_structures_mesh": -0.19, "parting_Mo1–O31_Å": 2.22, "bonded": "Mo to 4 Mo; C to 2 Mo (×2); O to 2 Mo; O to 3 Mo (×2)"}, "top": {"eV_against_the_top_on_the_structures_mesh": 0.0, "parting_Mo1–O31_Å": 2.84, "bonded": "Mo to 3 Mo; C to 2 Mo (×2); O to 2 Mo; O to 3 Mo (×2)"}, "after": {"eV_against_the_top_on_the_structures_mesh": -1.0, "parting_Mo1–O31_Å": 3.76, "bonded": "Mo to 4 Mo; C to 2 Mo (×2); O to 2 Mo; O to 3 Mo (×2)"}}, "at_the_top": {"bonds_to_the_slab_Å": {"Mo1–Mo(s)": [2.63, 2.93, 2.97], "C8–Mo(s)": [2.56, 2.56], "C10–Mo(s)": [2.34, 2.6], "O15–Mo(s)": [2.13, 2.17], "O30–Mo(s)": [2.02, 2.04, 2.25], "O31–Mo(s)": [1.94, 2.07, 2.24]}, "own_bonds_Å": {"C2–C6": 1.49, "Mo1–O7": 2.02, "C6–O7": 1.28, "C6–C8": 1.45, "C8–C10": 1.51, "C10–C11": 1.51, "Mo1–O15": 2.17, "C10–O15": 1.46, "C16–C20": 1.5, "Mo1–O21": 1.99, "C20–O21": 1.31, "C20–C22": 1.39, "C22–C24": 1.4, "C24–C25": 1.5, "Mo1–O29": 2.01, "C24–O29": 1.29, "Mo1–O30": 2.17}, "bader_charge_e": -2.06, "bader_charges_e": {"Mo1": 1.64, "C2": 0.01, "C6": 0.76, "O7": -1.12, "C8": -0.28, "C10": 0.14, "C11": 0.03, "O15": -1.08, "C16": 0.03, "C20": 0.67, "O21": -1.08, "C22": -0.02, "C24": 0.72, "C25": 0.02, "O29": -1.09, "O30": -1.09, "O31": -1.08}, "work_function_eV": {"the_layer_alone": 6.41, "with_it": 5.07}, "wavenumbers_cm-1": "109i 63 74 93 98 107 120 122 130 136 147 158 167 191 201 216 220 247 256 266 279 288 297 319 335 385 391 399 405 415 443 464 473 515 534 534 549 564 598 608 633 661 669 741 795 812 892 920 936 947 996 1001 1008 1010 1011 1015 1023 1040 1120 1172 1194 1268 1307 1330 1345 1346 1354 1357 1399 1405 1411 1413 1421 1426 1432 1434 1441 1483 1531 2926 2943 2959 2960 2998 3016 3028 3051 3065 3080 3084 3091 3099 3116", "to_the_nearest_spectators_Å": ["H9–O(l) 2.08", "H13–O(l) 2.29", "H5–O(l) 2.34"], "structure_Å": "Mo1 0.00 0.00 2.05; C2 3.81 0.57 3.99; H3 3.46 0.79 5.01; H4 3.97 -0.52 3.93; H5 4.75 1.09 3.80; C6 2.73 0.96 3.04; O7 1.61 0.36 3.22; C8 2.92 2.04 2.09; H9 3.76 2.64 2.44; C10 1.67 2.86 1.88; C11 1.27 3.67 3.09; H12 2.14 4.22 3.48; H13 0.47 4.38 2.89; H14 0.91 2.98 3.88; O15 0.56 2.02 1.47; C16 -2.48 1.62 5.17; H17 -1.81 2.47 5.36; H18 -2.86 1.23 6.12; H19 -3.31 2.00 4.56; C20 -1.73 0.56 4.42; O21 -1.27 0.95 3.26; C22 -1.50 -0.69 4.97; H23 -1.93 -0.89 5.95; C24 -0.74 -1.71 4.39; C25 -0.51 -2.99 5.15; H26 -0.31 -2.76 6.20; H27 0.32 -3.56 4.71; H28 -1.42 -3.60 5.10; O29 -0.20 -1.62 3.22; O30 -1.81 -0.78 1.15; O31 2.56 -0.45 0.91; Mo(s) -1.76 0.80 -0.15; Mo(s) -0.70 -1.79 -0.21; Mo(s) 1.07 0.77 -0.23; Mo(s) 3.78 0.93 -0.05; Mo(s) 2.81 3.35 -0.10; Mo(s) 0.09 3.34 -0.13; Mo(s) -3.48 -1.74 -0.02; Mo(s) 1.88 -1.88 -0.21; O(l) 4.18 4.66 2.70; O(l) -1.72 3.71 2.89; O(l) 6.43 2.31 2.71"}}, "notes": ["The two faces' tops are bound in unlike ways, so their difference includes a change of path.", "In RPBE the reactant lies above the free molecule at this structure, so barriers and rates from that state mean little there."], "doubts": ["Some of these results are doubtful; see the notes after them."], "notes_on_the_results": {"doubts": ["In rev-vdW-DF2 1 of 4 starts of MoO2(acac)2* on the clean face didn't stay as they were. The lowest of those became MoO(acac)2* + O*, 0.04 eV below the given state, which may be short-lived."]}, "run_times": ["a search for a fragment's layers with the learned potential PET-MAD (166 atoms): 9,360 s on 16 vCPUs (AMD EPYC).", "anneals by molecular dynamics, and relaxations with a learned potential, and not DFT (132 atoms): 78 s on one shared H100.", "relaxations with a learned potential, and not DFT (132 atoms): 2 s on one shared H100.", "rev-vdW-DF2 relaxation of a slab in our DFT code, 4 runs (132 atoms): 332 to 587 s each on 16 vCPUs (AMD EPYC, Intel Xeon).", "rev-vdW-DF2 single point on a slab in our DFT code, with a search for lower electronic states, 2 runs (132 atoms): 164 to 453 s each on 16 vCPUs (AMD EPYC, Intel Xeon).", "a search for a fragment's poses with the learned potential PET-MAD (131 atoms): 2,301 s on 16 vCPUs (AMD EPYC).", "a search for a step's saddles with the learned potential PET-MAD, 2 runs (131 to 163 atoms): 2,551 to 3,536 s each on 16 vCPUs (AMD EPYC, Intel Xeon).", "a search for a fragment's poses among spectators with the learned potential PET-MAD (163 atoms): 2,706 s on 16 vCPUs (AMD EPYC).", "rev-vdW-DF2 search for a saddle and its ends in our DFT code, with the learned potential PET-MAD choosing the steps (163 atoms): 5,238 s on 16 vCPUs (Intel Xeon).", "a run of our DFT code that needed more memory, 2 runs (132 to 163 atoms): 203 to 256 s each on 16 vCPUs (AMD EPYC).", "rev-vdW-DF2 single point on a slab in our DFT code, with a search for lower electronic states, 2 runs (132 to 163 atoms): 670 to 1,333 s each on 32 vCPUs (Intel Xeon).", "r²SCAN+rVV10 single point on a slab in our DFT code, with a search for lower electronic states, 2 runs (132 to 163 atoms): 353 to 742 s each on 16 vCPUs (AMD EPYC, Intel Xeon).", "optB88-vdW single point on a slab in our DFT code, with a search for lower electronic states, 2 runs (132 to 163 atoms): 203 to 242 s each on 16 vCPUs (Intel Xeon).", "RPBE single point on a slab in our DFT code, with a search for lower electronic states, 2 runs (132 to 163 atoms): 129 to 350 s each on 16 vCPUs (AMD EPYC, Intel Xeon).", "rev-vdW-DF2 force constants of an adsorbate by finite differences in our DFT code, 6 runs (163 atoms): 1,757 to 3,411 s each on 16 vCPUs (AMD EPYC, Intel Xeon)."]}